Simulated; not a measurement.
{"material": "amorphous SiO₂/largely crystalline HfO₂ with an oxide layer of 75% Ac and 25% Eu", "family": "dipole layers between amorphous silica and largely crystalline hafnia", "design": {"dopant": "Eu", "codopant": "Ac", "share": 75}, "added_cations_1e14_per_cm2": {"Ac": 5.44, "Eu": 1.81}, "method": "Learned potentials made this structure. NEP89 quenched the two films, and PET-MAD relaxed them, and then, with every mass set to 25 u, melted the middle of the stack at 5000 K, held it at 3200 K for 4.5 ps, cooled it to 1400 K in 9 ps and then to 100 K, and relaxed it. r²SCAN in VASP at 420 eV (PAW, Γ point, dipole correction) then relaxed it for up to 12 steps, towards 0.12 eV/Å. Atoms tagged 0 stayed where the potentials put them, and those tagged 2 moved as one body. A threshold shift is the vacuum step of a blank, which is the same stack with a layer of HfO₂, less this stack's. The learned potential is poor for open 4f shells, so it melted Y in place of Eu, and only the DFT relaxation tells the two apart. There Eu is trivalent, with its 4f electrons held in the core, so their levels are left out of the gap. Our DFT code has no PAW file of Eu, Gd or Yb with 4f in the core, so VASP calculated these cells. The undoped ones are our DFT code's.", "check_against_measurements": "This method missed its check: for six elements, differences between mean shifts were 0.32 V off, where 0.25 was allowed and predicting no change gives 0.44. That supports a large change's direction, and not its size. The other quantities are unchecked. No measured shift was compared for Ac. No measured shift was compared for Eu.", "limits": "There is no silicon channel, gate metal or fixed charge, and the layer was put at the interface by hand. The potentials have no explicit long-range electrostatics. PET-MAD's energies favour large dipoles more than r²SCAN's do, so it probably exaggerates differences between layers. The slab's free faces can set its gap. The melt's height is fixed by an assumed volume for each oxide, which the added thickness mostly repeats.", "note": "This is one small glass. Its step scatters from glass to glass by 0.6 to 1.2 V, depending on the layer, so only the mean of many is a prediction. A state's shares are of its weight inside VASP's PAW spheres, and another division would give other shares.", "zero_of_the_shifts": "The blank only adds HfO₂ to HfO₂, which should shift nothing, yet its vacuum step lies 0.26 ± 0.05 V from that of the stack with no layer, for an unknown cause. So the zero of these shifts is unsure by about that much, and those from the blank were mostly more negative than the measured ones.", "threshold_shift_of_all_cells_V": {"mean": -0.591, "standard_error": 0.068, "cells": 127, "mean_from_the_stack_with_no_layer": -0.326}, "r2SCAN": {"vacuum_step_hafnia_less_silica_eV": -1.442, "slab_gap_eV": 4.088, "highest_filled_state_shares": {"O": 0.87, "Si": 0.0, "Hf": 0.02, "Eu": 0.05, "Ac": 0.06}, "lowest_empty_state_shares": {"O": 0.14, "Si": 0.0, "Hf": 0.86, "Eu": 0.0, "Ac": 0.0}, "threshold_shift_V": -0.235, "largest_force_left_eV_per_angstrom": 0.132, "dopants": {"Ac": {"effective_coordination_number": 5.78, "oxygen_bond_angstrom": 2.56, "share_of_its_oxygens_on_Si": 0.31, "share_of_its_oxygens_on_Hf": 0.65}, "Eu": {"effective_coordination_number": 4.42, "oxygen_bond_angstrom": 2.265, "share_of_its_oxygens_on_Si": 0.38, "share_of_its_oxygens_on_Hf": 0.38}}, "Si_O_Si_bridges": 42, "oxygens_on_one_Si": 12, "O_O_bonds": 0}, "structure_from_the_learned_potentials": {"cell_angstrom": [10.5, 10.5, 30.0], "elements": "O O O O Si O O Si Si Si O O Si O O O O Si Si O O O O O Si Si O Si O O O O O Si Si Si O Si Si Si Si O O O O O O Si O O O O O O O O O O Si Si Si O O Si O O Si O O O Si O O O Hf O O Hf O O O Hf O O Hf O Hf Hf O O O O Hf Hf Hf O O O Hf Hf O O O O O O O Hf Hf Hf Hf O O Hf Hf O O O O Hf O O Hf Hf O Hf O Hf O O O Hf O O O O O O Hf O O O O O O O Eu Ac O Ac Ac O Eu O O Ac O O O O O Ac Ac O", "tags": "01001011111001110110111010011010100000000111001001101010000100000110111021211212122221222112111221122222221111111222111112112112121212122222121111111111111111111111", "positions_angstrom": [[6.782, 2.084, 7.658], [3.419, 9.194, 18.533], [2.41, 1.189, 8.456], [6.141, 0.869, 5.419], [10.366, 6.62, 12.03], [6.708, 7.78, 6.687], [4.215, 8.352, 11.524], [10.418, 1.159, 11.582], [9.42, 6.247, 9.315], [6.757, 0.373, 11.668], [2.318, 3.77, 12.485], [4.824, 8.987, 5.54], [7.979, 6.825, 7.105], [5.107, 3.545, 12.679], [4.9, 6.171, 9.975], [10.464, 6.925, 10.432], [10.348, 5.186, 8.341], [2.392, 0.42, 9.891], [7.549, 8.049, 12.684], [9.706, 1.882, 8.061], [1.296, 1.215, 10.761], [1.772, 5.344, 17.057], [7.527, 9.397, 11.757], [5.014, 4.557, 7.856], [4.048, 9.862, 12.153], [10.426, 5.354, 6.725], [1.465, 5.712, 6.273], [0.753, 3.832, 12.962], [2.087, 9.372, 9.513], [2.702, 5.34, 8.551], [10.379, 2.541, 12.473], [10.083, 3.88, 6.169], [10.282, 10.419, 12.541], [9.359, 0.531, 8.895], [7.016, 2.098, 6.046], [4.957, 0.007, 6.147], [5.346, 5.989, 5.597], [6.513, 0.741, 8.516], [1.21, 9.049, 8.179], [5.143, 7.518, 6.207], [9.977, 2.309, 6.515], [5.46, 10.496, 12.621], [10.34, 4.986, 12.241], [8.931, 7.211, 12.506], [9.336, 6.486, 6.23], [7.905, 10.429, 8.534], [3.621, 0.332, 10.921], [2.366, 6.455, 7.424], [0.948, 1.643, 6.18], [3.138, 9.82, 13.484], [6.245, 0.851, 10.142], [7.331, 5.355, 7.294], [1.003, 7.124, 13.083], [8.602, 1.874, 5.706], [3.92, 3.838, 10.374], [1.222, 7.476, 7.969], [6.362, 3.542, 5.646], [3.753, 7.246, 7.07], [2.174, 0.802, 6.86], [4.861, 6.883, 11.452], [5.979, 4.816, 6.575], [10.334, 9.829, 8.454], [5.356, 10.391, 7.745], [4.13, 4.898, 9.172], [1.809, 9.721, 6.832], [6.35, 7.0, 12.159], [3.816, 4.189, 11.983], [3.577, 0.885, 6.039], [9.285, 1.075, 10.422], [8.382, 5.347, 10.131], [5.828, 0.851, 19.594], [8.545, 7.534, 8.425], [7.548, 5.687, 22.755], [5.784, 1.723, 20.991], [2.296, 6.806, 23.051], [10.121, 8.912, 16.387], [7.083, 1.695, 18.958], [9.298, 1.554, 23.053], [7.87, 7.572, 18.604], [7.546, 8.213, 22.563], [9.306, 7.011, 20.793], [4.046, 4.222, 24.151], [4.038, 2.966, 22.568], [5.797, 8.178, 24.514], [2.296, 1.557, 23.053], [9.307, 2.26, 20.736], [5.798, 6.804, 23.046], [4.046, 9.471, 24.149], [2.299, 5.372, 24.581], [3.829, 6.698, 18.902], [2.209, 7.009, 20.86], [0.543, 8.212, 22.565], [7.542, 8.401, 20.432], [0.694, 3.032, 20.428], [1.366, 8.68, 17.31], [5.8, 5.37, 24.575], [0.545, 2.963, 22.57], [1.107, 1.995, 18.731], [2.384, 0.376, 19.244], [5.798, 1.555, 23.051], [9.297, 2.927, 24.523], [2.294, 8.179, 24.521], [5.797, 0.119, 24.578], [2.298, 0.121, 24.579], [4.046, 0.44, 22.759], [7.546, 2.963, 22.567], [5.762, 7.306, 20.836], [7.76, 8.106, 16.316], [7.439, 3.16, 20.442], [8.586, 4.128, 15.937], [3.859, 8.128, 20.337], [3.856, 4.439, 15.359], [2.366, 1.732, 20.899], [0.546, 9.468, 24.15], [7.547, 9.467, 24.148], [9.298, 0.117, 24.579], [5.676, 4.2, 20.333], [0.666, 7.292, 18.769], [6.067, 9.787, 19.813], [3.984, 3.152, 20.377], [2.288, 9.56, 20.779], [7.548, 0.438, 22.761], [9.347, 6.082, 18.827], [2.183, 5.562, 19.046], [9.296, 8.176, 24.517], [0.429, 8.548, 20.505], [4.342, 1.292, 19.043], [7.548, 4.221, 24.148], [3.566, 3.96, 18.52], [9.296, 5.37, 24.577], [7.339, 9.939, 16.809], [0.548, 4.219, 24.154], [2.357, 4.295, 20.708], [5.796, 2.93, 24.519], [9.141, 9.596, 20.447], [0.548, 0.436, 22.76], [0.549, 5.685, 22.761], [2.296, 2.93, 24.525], [9.299, 6.804, 23.048], [4.038, 8.215, 22.565], [9.568, 2.563, 16.578], [4.046, 5.689, 22.76], [5.942, 7.467, 16.532], [6.767, 3.88, 16.617], [0.633, 9.858, 18.891], [4.424, 1.581, 15.766], [2.314, 5.868, 15.012], [2.294, 2.822, 16.563], [3.905, 5.826, 12.298], [4.533, 9.779, 16.113], [5.768, 5.553, 18.111], [0.83, 4.108, 14.556], [5.533, 3.193, 14.856], [0.236, 4.684, 19.364], [8.031, 4.654, 19.281], [9.172, 0.668, 17.906], [2.455, 7.983, 15.766], [7.462, 1.626, 12.342], [8.883, 5.991, 16.786], [7.79, 4.033, 14.155], [7.529, 8.312, 14.294], [0.892, 9.3, 14.091], [7.663, 3.898, 11.8], [2.105, 0.088, 16.855]]}, "structure_after_r2SCAN": {"cell_angstrom": [10.5, 10.5, 30.0], "elements": "O O O O Si O O Si Si Si O O Si O O O O Si Si O O O O O Si Si O Si O O O O O Si Si Si O Si Si Si Si O O O O O O Si O O O O O O O O O O Si Si Si O O Si O O Si O O O Si O O O Hf O O Hf O O O Hf O O Hf O Hf Hf O O O O Hf Hf Hf O O O Hf Hf O O O O O O O Hf Hf Hf Hf O O Hf Hf O O O O Hf O O Hf Hf O Hf O Hf O O O Hf O O O O O O Hf O O O O O O O Eu Ac O Ac Ac O Eu O O Ac O O O O O Ac Ac O", "tags": "01001011111001110110111010011010100000000111001001101010000100000110111021211212122221222112111221122222221111111222111112112112121212122222121111111111111111111111", "positions_angstrom": [[6.782, 2.084, 7.658], [3.033, 8.872, 18.243], [2.41, 1.189, 8.456], [6.141, 0.869, 5.419], [10.35, 6.47, 11.912], [6.708, 7.78, 6.687], [4.186, 8.26, 11.461], [10.384, 1.075, 11.531], [9.398, 6.246, 9.291], [6.707, 0.244, 11.681], [2.288, 3.7, 12.414], [4.824, 8.987, 5.54], [7.979, 6.825, 7.105], [5.068, 3.358, 12.493], [4.892, 6.146, 9.931], [10.474, 6.909, 10.355], [10.348, 5.186, 8.341], [2.39, 0.406, 9.881], [7.534, 7.929, 12.551], [9.706, 1.882, 8.061], [1.259, 1.18, 10.708], [1.595, 5.183, 16.763], [7.446, 9.264, 11.597], [5.014, 4.557, 7.856], [3.973, 9.754, 12.109], [10.426, 5.354, 6.725], [1.465, 5.712, 6.273], [0.694, 3.746, 12.826], [2.097, 9.356, 9.5], [2.702, 5.34, 8.551], [10.367, 2.397, 12.476], [10.083, 3.88, 6.169], [10.206, 10.25, 12.33], [9.359, 0.531, 8.895], [7.016, 2.098, 6.046], [4.957, 0.007, 6.147], [5.346, 5.989, 5.597], [6.513, 0.741, 8.516], [1.21, 9.049, 8.179], [5.143, 7.518, 6.207], [9.977, 2.309, 6.515], [5.389, 10.358, 12.604], [10.294, 4.825, 11.994], [8.987, 7.187, 12.44], [9.336, 6.486, 6.23], [7.905, 10.429, 8.534], [3.614, 0.3, 10.905], [2.366, 6.455, 7.424], [0.948, 1.643, 6.18], [2.992, 9.657, 13.374], [6.264, 0.877, 10.153], [7.331, 5.355, 7.294], [1.041, 6.861, 12.936], [8.602, 1.874, 5.706], [3.864, 3.773, 10.28], [1.222, 7.476, 7.969], [6.362, 3.542, 5.646], [3.753, 7.246, 7.07], [2.174, 0.802, 6.86], [4.854, 6.802, 11.424], [5.979, 4.816, 6.575], [10.334, 9.829, 8.454], [5.356, 10.391, 7.745], [4.13, 4.898, 9.172], [1.809, 9.721, 6.832], [6.35, 6.875, 12.062], [3.789, 4.082, 11.891], [3.577, 0.885, 6.039], [9.23, 1.165, 10.388], [8.334, 5.376, 10.084], [5.469, 0.552, 19.259], [8.545, 7.534, 8.425], [7.174, 5.437, 22.386], [5.391, 1.435, 20.645], [1.922, 6.556, 22.683], [9.813, 8.624, 16.14], [6.75, 1.364, 18.648], [8.924, 1.305, 22.684], [7.584, 7.314, 18.281], [7.172, 7.963, 22.194], [8.939, 6.737, 20.481], [3.672, 3.972, 23.783], [3.664, 2.716, 22.2], [5.422, 7.929, 24.146], [1.922, 1.307, 22.684], [8.959, 1.997, 20.393], [5.424, 6.555, 22.678], [3.671, 9.222, 23.781], [1.925, 5.122, 24.213], [3.561, 6.364, 18.63], [1.87, 6.731, 20.534], [0.169, 7.963, 22.197], [7.174, 8.124, 20.075], [0.346, 2.773, 20.071], [1.056, 8.388, 17.07], [5.425, 5.121, 24.206], [0.17, 2.713, 22.202], [0.781, 1.716, 18.42], [2.028, 0.086, 18.931], [5.423, 1.305, 22.683], [8.923, 2.678, 24.154], [1.92, 7.929, 24.152], [5.422, -0.131, 24.209], [1.923, -0.129, 24.21], [3.672, 0.19, 22.391], [7.172, 2.713, 22.199], [5.422, 7.043, 20.547], [7.528, 7.872, 16.12], [7.082, 2.869, 20.066], [8.601, 3.897, 15.592], [3.533, 7.826, 19.994], [4.034, 4.279, 15.324], [2.008, 1.454, 20.565], [0.172, 9.218, 23.781], [7.173, 9.217, 23.78], [8.923, -0.132, 24.211], [5.324, 3.872, 19.923], [0.331, 7.015, 18.483], [5.656, 9.481, 19.515], [3.632, 2.861, 20.026], [1.923, 9.273, 20.459], [7.173, 0.188, 22.392], [9.002, 5.793, 18.541], [1.874, 5.298, 18.746], [8.922, 7.926, 24.149], [0.058, 8.287, 20.17], [3.986, 0.982, 18.681], [7.174, 3.971, 23.779], [3.191, 3.645, 18.216], [8.921, 5.12, 24.208], [7.031, 9.676, 16.604], [0.173, 3.97, 23.786], [2.008, 4.004, 20.388], [5.421, 2.68, 24.151], [8.768, 9.309, 20.14], [0.173, 0.186, 22.391], [0.174, 5.435, 22.392], [1.921, 2.68, 24.156], [8.924, 6.554, 22.679], [3.664, 7.965, 22.197], [9.633, 2.313, 16.14], [3.672, 5.439, 22.392], [5.695, 7.196, 16.182], [6.851, 3.408, 16.298], [0.271, 9.592, 18.596], [4.089, 1.337, 15.51], [2.391, 5.688, 14.768], [2.001, 2.533, 16.263], [3.914, 5.709, 12.249], [4.256, 9.498, 15.913], [5.368, 5.103, 17.518], [0.723, 4.052, 14.401], [5.51, 2.731, 14.61], [-0.082, 4.402, 19.0], [7.708, 4.363, 18.968], [8.931, 0.488, 17.539], [2.247, 7.782, 15.572], [7.417, 1.403, 12.501], [8.672, 5.732, 16.519], [7.846, 3.962, 13.83], [7.436, 8.212, 14.13], [0.671, 9.03, 13.926], [7.673, 3.609, 11.538], [1.74, -0.179, 16.604]]}, "run_times": ["melt and quench of 2 cells with the learned potential PET-MAD, 64 runs (164 atoms): 3,180 to 7,196 s each on 4 vCPUs (AMD EPYC).", "r²SCAN relaxation in VASP, 128 runs (164 atoms): 1,221 to 12,076 s each on 16 vCPUs (AMD EPYC, Intel Xeon).", "HSE06 single point in VASP, 4 runs (164 atoms): 1,514 to 2,201 s each on 16 vCPUs (AMD EPYC)."]}